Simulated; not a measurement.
{"material": "V₃Pd on AlGaN₂(10-10)", "family": "contacts to nitride semiconductors", "design": {"semiconductor": "AlGaN2", "face": "(10-10)", "contact": "V3Pd"}, "name": "V₃Pd on AlGaN₂(10-10)", "semiconductor": "AlGaN2", "semiconductor_face": "(10-10)", "contact": "V3Pd", "contact_structure": "relaxed from COD 1523039", "contact_space_group": "Pm-3n", "spin": "none, so any magnetic order is left out", "terminating_element": null, "segregated_element": null, "method": "Periodic cells of alternating semiconductor and contact, each with two interfaces and its own orientation of the contact, which takes the strain. The learned potential PET-MAD chose each cell's endings and arrangement. Our DFT code then relaxed all but the semiconductor's middle in r²SCAN (PAW, 480 eV). A barrier joins r²SCAN's Fermi level to the bulk's HSE06 band edges through the electrostatic potential in that middle, with spin–orbit coupling in the valence edge. It is the named face's, and the interface energy is the mean of that face's and the opposite one's. The interface energy is against the bulk semiconductor and the strained contact, whose strain energy is the learned potential's, at the chemical potentials given, which are in the middle of any range that is left free, and against the pure element for any added atoms. That with no reservoir has each cell at the potentials that favour it least, of those that the two crystals allow with the difference between the two mixed elements held as given. A relaxation has settled once its forces are under 0.12 eV/Å and the next step promises under 0.03 eV, or once they are under 0.35 eV/Å and two steps have gained under 0.03 eV.", "check_against_measurements": {"summary": "This method failed its comparison with measurements on such contacts. Against published electron barriers of 13 contacts on GaN and AlN, it was 1.16 eV off (root mean square), though studies of n-type and p-type layers differ by more than that among themselves. Within one study, the difference between two contacts was 1.00 eV off, which is worse than the 0.42 eV of predicting none. AlGaN₂, BN, most compounds and interface energies are unchecked. That comparison came before the search was made to favour stoichiometric faces, and a rerun of most of its cases was still worse than predicting none. The calculated gaps of GaN and AlN are 3.15 and 5.61 eV, against a measured 3.43 (Liu et al., MRS Proceedings) and 6.02 (Physical Review B 82, 075208, 2010). So these values are this method's, and aren't known to be a real contact's.", "properties": {}}, "notes": ["this face is nonpolar, but the ordered crystal's two sides differ, so the barrier is one side's, and is rough, as the potential's slope in the semiconductor's middle is followed in a straight line to the face", "every interface is clean and at 0 K; the search lets the outer 3 to 4 Å of each crystal mix, which for a reactive metal can take up most or all of the contact, as that may be only 11 Å thick", "the search is short and can miss the lowest arrangement, and the barriers have no image lowering or band bending", "the k-mesh is shifted to leave out the zone's centre, so states at a band's very edge aren't sampled; a negative barrier means that the Fermi level lies in the band, and its size is rough", "VASP supplied the band edges' small steps from the k-mesh to the true extrema, and the spin–orbit shift", "the two mixed elements' chemical potentials differ as the energies of formation of AlN and GaN do, or as nearly as the contact allows", "in choosing the cells, any more or less N than a stoichiometric face has was priced at whichever end of the semiconductor's range of chemical potentials favours it least", "AlGaN₂ is an ordered crystal, which stands for the alloy with equal parts"], "caution": "Some of these results are doubtful; see the notes after them.", "electron_barrier_eV": 1.57, "hole_barrier_eV": 2.62, "hse06_band_gap_eV": 4.18, "interface_energy_J_per_m2": -0.57, "interface_energy_with_no_reservoir_J_per_m2": 0.47, "values_are": "means over the cells", "cells_without_a_result": 0, "barrier_standard_error_eV": 0.27, "barrier_standard_error_is": "from the 0.27 eV by which such a contact's cells usually scatter", "chemical_potentials_against_the_elements_eV": {"Al": -2.6, "Ga": -0.65, "N": -0.65, "V": -0.09, "Pd": -0.28}, "cells": [{"contact_face": "(110)", "contact_strains_percent": [6.6, -7.0], "area_angstrom2": 32.1, "formula": "Al16Ga16N38Pd7V24", "electron_barrier_eV": 1.57, "hole_barrier_eV": 2.62, "interface_energy_J_per_m2": -0.57, "rough_electron_barrier_at_the_opposite_face_eV": 1.24, "k_mesh": [6, 4, 1], "largest_force_eV_per_angstrom": 0.114, "relaxation_settled": true, "thickest_mixed_layer_angstrom": 1.1, "contact_atoms": 31, "contact_atoms_over_3.6_angstrom_from_the_semiconductors": 12, "structure_from_the_learned_potential": {"lattice_angstrom": [[0.0, 5.098, 0.0], [-6.291, 0.0, 0.0], [-1.413, -0.856, 36.494]], "species": ["Pd", "Pd", "V", "V", "N", "V", "N", "V", "V", "N", "N", "N", "Al", "Al", "Ga", "N", "Ga", "N", "N", "N", "Al", "Al", "N", "N", "Ga", "Ga", "Al", "N", "Al", "N", "Ga", "N", "Ga", "N", "Al", "N", "Al", "N", "Ga", "N", "Ga", "N", "Al", "N", "Al", "N", "Ga", "N", "Ga", "N", "Al", "N", "Al", "N", "Ga", "N", "Ga", "N", "Al", "N", "Al", "N", "Ga", "N", "Ga", "N", "Al", "Al", "N", "N", "N", "N", "Ga", "Ga", "V", "N", "V", "Pd", "N", "N", "V", "V", "V", "V", "V", "Pd", "Pd", "V", "V", "V", "V", "V", "V", "Pd", "Pd", "V", "V", "V", "V", "V", "V"], "cartesian_positions_angstrom": [[-5.888, 1.581, -15.757], [-2.79, 3.787, -15.479], [-0.478, 4.145, -14.61], [-1.813, 1.348, -14.379], [-4.894, 3.638, -14.234], [-4.48, 0.386, -14.004], [-0.135, 0.559, -13.242], [-3.499, 2.737, -13.18], [-5.961, 2.419, -13.111], [-3.025, 0.866, -12.953], [-6.288, 3.194, -11.401], [-3.14, 3.274, -11.372], [-0.03, 5.095, -11.371], [-3.126, 0.063, -11.266], [-1.576, 2.541, -10.464], [-4.745, 0.583, -10.437], [-4.711, 2.548, -10.424], [-1.548, 0.586, -10.407], [-1.571, 3.206, -8.659], [-4.72, 3.209, -8.641], [-4.728, 5.102, -8.601], [-1.563, 5.099, -8.592], [-3.147, 0.579, -7.726], [-6.29, 0.58, -7.708], [-0.005, 2.542, -7.714], [-3.141, 2.545, -7.716], [-6.29, 0.008, -5.884], [-6.292, 3.212, -5.914], [-3.146, 0.009, -5.891], [-3.145, 3.212, -5.916], [-1.573, 2.55, -4.994], [-1.573, 0.584, -4.994], [-4.718, 2.55, -4.994], [-4.718, 0.584, -4.994], [-4.718, 0.012, -3.178], [-4.718, 3.217, -3.178], [-1.573, 0.012, -3.178], [-1.573, 3.217, -3.178], [-6.291, 2.55, -2.27], [-6.291, 0.584, -2.27], [-3.145, 2.55, -2.27], [-3.145, 0.584, -2.27], [-3.145, 0.012, -0.454], [-3.145, 3.217, -0.454], [-6.291, 0.012, -0.454], [-6.291, 3.217, -0.454], [-4.718, 2.55, 0.454], [-4.718, 0.584, 0.454], [-1.573, 2.55, 0.454], [-1.573, 0.584, 0.454], [-1.573, 0.012, 2.27], [-1.573, 3.217, 2.27], [-4.718, 0.012, 2.27], [-4.718, 3.217, 2.27], [-3.145, 2.55, 3.178], [-3.145, 0.584, 3.178], [-6.291, 2.55, 3.178], [-6.291, 0.584, 3.178], [-6.291, 0.012, 4.994], [-6.291, 3.217, 4.994], [-3.145, 0.012, 4.994], [-3.145, 3.217, 4.994], [-1.573, 2.551, 5.89], [-1.566, 0.586, 5.922], [-4.715, 2.553, 5.886], [-4.727, 0.59, 5.899], [-4.755, 5.119, 7.678], [-1.549, 5.123, 7.727], [-1.566, 3.231, 7.729], [-4.701, 3.228, 7.736], [-3.173, 0.642, 8.54], [-6.273, 0.578, 8.669], [-6.26, 2.58, 8.651], [-3.126, 2.608, 8.652], [-3.466, 0.124, 10.344], [-3.19, 3.347, 10.596], [-0.033, 0.345, 10.705], [-0.977, 2.91, 10.833], [-1.862, 0.632, 11.155], [-4.663, 1.238, 11.305], [-4.914, 3.179, 11.438], [-2.905, 1.802, 12.262], [-2.483, 4.299, 12.487], [-4.923, 0.32, 13.034], [-0.293, 3.174, 13.365], [-1.006, 0.676, 14.07], [-4.213, 3.039, 14.117], [-1.789, 3.149, 14.902], [-3.439, 0.492, 14.882], [-5.713, 1.84, 15.823], [-5.755, 4.403, 15.79], [-3.434, 3.118, 16.674], [-1.768, 0.54, 16.672], [-4.153, 0.546, 17.507], [-1.045, 3.093, 17.518], [-4.911, 3.117, 18.386], [-0.26, 0.533, 18.288], [-2.683, 1.871, 19.248], [-2.64, 4.393, 19.337], [-0.3, 3.187, 20.094], [-4.844, 0.367, 20.112]]}, "structure_relaxed_in_r2scan": {"lattice_angstrom": [[0.0, 5.098, 0.0], [-6.291, 0.0, 0.0], [-1.425, -0.975, 36.531]], "species": ["Pd", "Pd", "V", "V", "N", "V", "N", "V", "V", "N", "N", "N", "Al", "Al", "Ga", "N", "Ga", "N", "N", "N", "Al", "Al", "N", "N", "Ga", "Ga", "Al", "N", "Al", "N", "Ga", "N", "Ga", "N", "Al", "N", "Al", "N", "Ga", "N", "Ga", "N", "Al", "N", "Al", "N", "Ga", "N", "Ga", "N", "Al", "N", "Al", "N", "Ga", "N", "Ga", "N", "Al", "N", "Al", "N", "Ga", "N", "Ga", "N", "Al", "Al", "N", "N", "N", "N", "Ga", "Ga", "V", "N", "V", "Pd", "N", "N", "V", "V", "V", "V", "V", "Pd", "Pd", "V", "V", "V", "V", "V", "V", "Pd", "Pd", "V", "V", "V", "V", "V", "V"], "cartesian_positions_angstrom": [[-5.869, 1.613, -15.783], [-2.767, 3.835, -15.484], [-0.419, 4.183, -14.645], [-1.812, 1.321, -14.4], [-4.839, 3.686, -14.232], [-4.496, 0.433, -13.974], [-0.122, 0.599, -13.209], [-3.488, 2.746, -13.226], [-5.946, 2.465, -13.12], [-3.006, 0.856, -12.964], [-6.288, 3.216, -11.372], [-3.145, 3.27, -11.36], [-0.033, 5.106, -11.372], [-3.125, 0.05, -11.281], [-1.581, 2.55, -10.482], [-4.739, 0.59, -10.434], [-4.708, 2.551, -10.447], [-1.555, 0.598, -10.401], [-1.572, 3.21, -8.645], [-4.719, 3.21, -8.63], [-4.727, 5.106, -8.619], [-1.566, 5.105, -8.605], [-3.149, 0.584, -7.717], [-6.289, 0.584, -7.704], [-0.004, 2.545, -7.723], [-3.141, 2.547, -7.724], [-6.29, 0.008, -5.895], [-6.292, 3.211, -5.906], [-3.146, 0.009, -5.9], [-3.144, 3.211, -5.907], [-1.573, 2.55, -4.994], [-1.573, 0.584, -4.994], [-4.718, 2.55, -4.994], [-4.718, 0.584, -4.994], [-4.718, 0.012, -3.178], [-4.718, 3.217, -3.178], [-1.573, 0.012, -3.178], [-1.573, 3.217, -3.178], [-6.291, 2.55, -2.27], [-6.291, 0.584, -2.27], [-3.145, 2.55, -2.27], [-3.145, 0.584, -2.27], [-3.145, 0.012, -0.454], [-3.145, 3.217, -0.454], [-6.291, 0.012, -0.454], [-6.291, 3.217, -0.454], [-4.718, 2.55, 0.454], [-4.718, 0.584, 0.454], [-1.573, 2.55, 0.454], [-1.573, 0.584, 0.454], [-1.573, 0.012, 2.27], [-1.573, 3.217, 2.27], [-4.718, 0.012, 2.27], [-4.718, 3.217, 2.27], [-3.145, 2.55, 3.178], [-3.145, 0.584, 3.178], [-6.291, 2.55, 3.178], [-6.291, 0.584, 3.178], [-6.291, 0.012, 4.994], [-6.291, 3.217, 4.994], [-3.145, 0.012, 4.994], [-3.145, 3.217, 4.994], [-1.572, 2.552, 5.91], [-1.567, 0.592, 5.904], [-4.716, 2.552, 5.904], [-4.725, 0.594, 5.878], [-4.758, 5.118, 7.677], [-1.555, 5.126, 7.736], [-1.564, 3.234, 7.725], [-4.698, 3.228, 7.723], [-3.179, 0.639, 8.526], [-6.274, 0.595, 8.629], [-6.252, 2.591, 8.69], [-3.122, 2.608, 8.667], [-3.51, 0.116, 10.351], [-3.227, 3.326, 10.556], [-0.052, 0.447, 10.694], [-0.921, 3.015, 10.859], [-1.879, 0.614, 11.08], [-4.627, 1.258, 11.36], [-4.912, 3.162, 11.471], [-2.828, 1.782, 12.261], [-2.49, 4.262, 12.445], [-4.897, 0.268, 13.028], [-0.331, 3.12, 13.408], [-1.008, 0.63, 14.089], [-4.2, 3.0, 14.125], [-1.792, 3.14, 14.952], [-3.446, 0.432, 14.852], [-5.736, 1.828, 15.814], [-5.778, 4.392, 15.817], [-3.432, 3.13, 16.686], [-1.777, 0.461, 16.688], [-4.158, 0.59, 17.493], [-1.046, 3.027, 17.559], [-4.893, 3.144, 18.376], [-0.263, 0.456, 18.303], [-2.69, 1.839, 19.293], [-2.667, 4.382, 19.349], [-0.266, 3.125, 20.134], [-4.835, 0.329, 20.122]]}}], "notes_on_the_results": {"notes": ["in cell 1 one or more of the contact's atoms have at least four N neighbours, as in their nitride, which the mixed layer's thickness can miss; the barrier is that of this reacted interface", "in cell 1 the two interfaces together hold much more N than the semiconductor's formula gives, as the search could add and remove atoms; a real contact with less N to draw on could have another barrier", "a negative interface energy may mean that the two crystals gain by reacting, or may come from where a free chemical potential was put in its range. The barrier is that of the arrangements found, and another search could give a different one", "the search could add or remove atoms at the chemical potentials given, as if from a reservoir, and the interface energy includes what that gained; had the two crystals been their only source, with pure elements left over or the alloy's proportions shifted, the same cells would give 0.47 J/m², or less if those elements reacted in turn"]}, "run_times": ["structure search with the learned potential PET-MAD, 3 runs (101 to 216 atoms): 403 to 1,334 s each on 16 vCPUs (AMD EPYC).", "r²SCAN relaxation in our DFT code (101 atoms): 154 s on 16 vCPUs (Intel Xeon).", "r²SCAN single point in our DFT code (101 atoms): 456 s on 16 vCPUs (AMD EPYC)."]}